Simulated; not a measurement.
{"conductor": "MoSi2 (C11b)", "space_group": "I4/mmm (139)", "shape": "a free-standing (101) film with both faces ending in Si that, as cut, lies 0.99 Å above the next layer, of Mo", "atoms_in_the_bare_cut's_repeat": "Mo2Si4", "cover_on_the_upper_face": "F", "nominal_thickness_nm_at_r²SCAN's_lattice": 0.59, "series": ["The (101) films of MoSi2 (C11b) with both faces ending in Si that, as cut, lies 0.99 Å above the next layer, of Mo, with F on the upper face", "Covers on the 0.59 nm (101) film of MoSi2 (C11b) with both faces ending in Si that, as cut, lies 0.99 Å above the next layer, of Mo"], "about": "The ballistic conductance counts the channels that are open along the current, with the atoms at rest. It's the most that this perfect periodic structure could pass, with ideal contacts, and isn't a resistivity: a real line conducts far less once it's longer than a mean free path, and roughness can scatter its surface's states most.", "method": "Plane-wave PAW DFT in VASP, in r²SCAN, PBEsol and RPBE, at 450 eV, with the datasets F, Si and Mo_pv, about 13 Å of vacuum and no dipole correction. The structure is r²SCAN's, and in PBEsol and RPBE it's scaled evenly to that method's own bulk volume, without being relaxed again. The self-consistent run, which gives the work function, has a Gaussian smearing of 0.06 eV, and k-points that span 60 Å or more. In its fixed potential we took the bands and their slopes at 612 k-points in r²SCAN, on a mesh that is 2 times as fine near the Fermi level. Our own script then continued each level linearly across its cell of that mesh, found the chemical potential at 300 K, and averaged the number of open channels over the electrons' energies. The bulk's values are calculated likewise, along the same direction. The nominal thickness is that of a layer that holds the conductor's atoms at the bulk's mean volume for an atom. The adsorption energy is over the bare film and half of a molecule of F2, at 0 K and with no zero-point energy, so a negative one binds. 1 fΩ m² is 10⁻¹⁵ Ω m², and one quantum is 77.5 µS.", "structure_found_by": "It's a flat cut through the crystal. It keeps r²SCAN's bulk lattice along its plane, in the shortest repeat. PBEsol relaxed all its atoms, both as cut and from a shaken start with no symmetry. The shaken one ended no lower, to within 4 meV, so r²SCAN then relaxed the other. Longer repeats and other packings weren't searched, so it needn't be the lowest form, and a real film might reconstruct or break up. One F atom in each repeat was then set on the upper face at 6 places in turn, and the whole film was shaken and relaxed in PBEsol. Those ended up to 0.00 eV apart, and r²SCAN relaxed the lowest, in any symmetry that it nearly had and that cost it no energy. Other coverages, other orders and starts beneath the face weren't tried. The cover has one atom in each repeat of the bare film, or 7.4 per nm². It's perfectly ordered, so it changes the bands but scatters nothing. Its atoms lie 3.2 Å apart, in rows that are 4.2 Å apart and run at 0° to [010] and 69° to [1-1-1]. r²SCAN's relaxation has 0.1 eV of smearing, and k-points that span 40 Å or more. With those it also tried a start with parallel moments and one with mixed signs. No moment of 0.1 μB stayed that lowers the cell by 3 meV, so the final runs start with no spin.", "tests": "Our sums gave free electrons' exact conductance within 1% in one, two and three dimensions, but they can miscount at a node or a small gap, usually upwards, unless the mesh there is very fine. Several metals' bulk conductances are within about 1% of those that a second code, our DFT code, gave by another method, and CoSi's and CuAl2's within 3%. A finer mesh moved most tested bulks' by at most about 1%. In seven films, of Cu, Ru, Mo, NiAl, MoP, CoSi and NbAs, a cutoff of 600 eV, 5 Å more vacuum, denser k-points or a finer mesh for the bands moved r²SCAN's conductance by at most 1.1%, its excess energy by 0.4% and its work function by 0.03 eV (0.7%). ", "lab_check": "The conductance hasn't been checked against measurements. The work functions missed our check, on 24 clean faces of ten elements, in films of 1.5 nm or more, against Derry, Kern and Worth's recommended values (as arXiv:1902.07811 quotes them). On average r²SCAN's were 0.28 eV (5.9%) off, PBEsol's 0.20 eV (4.2%) and RPBE's 0.41 eV (8.7%), mostly too low, where our mark was 5%. Their changes between faces were 38 to 43% off, against a mark of 35%, though about 89% had the right sign.", "results": {"r²SCAN": {"ballistic_conductance_along": {"[010]": {"in_quanta_of_2e2_over_h_per_nm_of_width": 3.03, "per_area_of_the_cross_section_per_fOhm_m2": 0.396, "the_bulk's_per_fOhm_m2": 0.108, "over_the_bulk's": 3.66, "over_the_bare_film's": 0.609, "quanta_with_the_chemical_potential_shifted_by_eV": {"-0.2": 3.05, "-0.1": 3.19, "+0.1": 3.22, "+0.2": 3.44}, "conductivity_over_the_bulk's_if_all_states_had_one_lifetime": 2.63}, "[1-1-1]": {"in_quanta_of_2e2_over_h_per_nm_of_width": 2.8, "per_area_of_the_cross_section_per_fOhm_m2": 0.366, "the_bulk's_per_fOhm_m2": 0.135, "over_the_bulk's": 2.7, "over_the_bare_film's": 0.605, "quanta_with_the_chemical_potential_shifted_by_eV": {"-0.2": 2.23, "-0.1": 2.61, "+0.1": 2.78, "+0.2": 2.43}, "conductivity_over_the_bulk's_if_all_states_had_one_lifetime": 1.57}}, "density_of_states_at_the_chemical_potential_per_eV_and_atom_of_the_conductor": 0.313, "the_bulk's_density_of_states": 0.0679, "mean_of_the_two_faces'_work_functions_eV": 5.02, "adsorption_energy_eV_per_atom": -4.23}, "PBEsol": {"lengths_scaled_by": 0.9975, "ballistic_conductance_along": {"[010]": {"in_quanta_of_2e2_over_h_per_nm_of_width": 3.0, "per_area_of_the_cross_section_per_fOhm_m2": 0.393, "the_bulk's_per_fOhm_m2": 0.118, "over_the_bulk's": 3.34, "over_the_bare_film's": 0.584, "quanta_with_the_chemical_potential_shifted_by_eV": {"-0.2": 3.17, "-0.1": 3.17, "+0.1": 3.29, "+0.2": 3.43}, "conductivity_over_the_bulk's_if_all_states_had_one_lifetime": 2.33}, "[1-1-1]": {"in_quanta_of_2e2_over_h_per_nm_of_width": 2.79, "per_area_of_the_cross_section_per_fOhm_m2": 0.365, "the_bulk's_per_fOhm_m2": 0.156, "over_the_bulk's": 2.35, "over_the_bare_film's": 0.616, "quanta_with_the_chemical_potential_shifted_by_eV": {"-0.2": 2.28, "-0.1": 2.63, "+0.1": 2.7, "+0.2": 2.34}, "conductivity_over_the_bulk's_if_all_states_had_one_lifetime": 1.31}}, "density_of_states_at_the_chemical_potential_per_eV_and_atom_of_the_conductor": 0.337, "the_bulk's_density_of_states": 0.0801, "mean_of_the_two_faces'_work_functions_eV": 4.99, "adsorption_energy_eV_per_atom": -4.02}, "RPBE": {"lengths_scaled_by": 1.0085, "ballistic_conductance_along": {"[010]": {"in_quanta_of_2e2_over_h_per_nm_of_width": 2.95, "per_area_of_the_cross_section_per_fOhm_m2": 0.383, "the_bulk's_per_fOhm_m2": 0.112, "over_the_bulk's": 3.43, "over_the_bare_film's": 0.597, "quanta_with_the_chemical_potential_shifted_by_eV": {"-0.2": 3.17, "-0.1": 3.12, "+0.1": 3.21, "+0.2": 3.36}, "conductivity_over_the_bulk's_if_all_states_had_one_lifetime": 2.42}, "[1-1-1]": {"in_quanta_of_2e2_over_h_per_nm_of_width": 2.75, "per_area_of_the_cross_section_per_fOhm_m2": 0.356, "the_bulk's_per_fOhm_m2": 0.145, "over_the_bulk's": 2.45, "over_the_bare_film's": 0.6, "quanta_with_the_chemical_potential_shifted_by_eV": {"-0.2": 2.26, "-0.1": 2.58, "+0.1": 2.69, "+0.2": 2.3}, "conductivity_over_the_bulk's_if_all_states_had_one_lifetime": 1.41}}, "density_of_states_at_the_chemical_potential_per_eV_and_atom_of_the_conductor": 0.341, "the_bulk's_density_of_states": 0.0802, "mean_of_the_two_faces'_work_functions_eV": 4.89, "adsorption_energy_eV_per_atom": -3.75}}, "agreement_on_the_conductance_per_area": {"[010]": {"range_across_methods_as_percent_of_their_mean": 4, "it_is": "above the bulk's in every method"}, "[1-1-1]": {"range_across_methods_as_percent_of_their_mean": 3, "it_is": "above the bulk's in every method"}}, "inside_the_film": {"about": "In r²SCAN. The shares of the conductance along [010] weigh each state by its projections on the atoms' spheres, which favour d orbitals.", "layers": 6, "spacings_of_the_top_layers_in_the_bulk_and_here_A": [[0.994, 0.782], [0.994, 0.993], [0.976, 0.978]], "the_cover": {"atoms_per_nm2": 7.4, "height_over_the_conductor's_highest_atom_A": 1.22, "bonds_within_1.25_times_its_shortest_A": {"Si": [1.67]}, "percent_of_the_conductance": 0.6}, "percent_of_the_conductance_by_layer_from_the_top": [["Si", 2.0], ["Mo", 28.7], ["Si", 2.6], ["Si", 2.5], ["Mo", 53.1], ["Si", 10.6]]}, "structure_in_r²SCAN": {"repeat_A": [[3.2033, 0.0, 0.0], [1.6017, 4.2253, 0.0]], "currents'_directions": {"[010]": [1.0, 0.0, 0.0], "[1-1-1]": [0.354, 0.935, 0.0]}, "atoms_A": [["Si", 1.759, 2.826, 7.581], ["Mo", 1.759, 5.277, 8.489], ["Si", 3.36, 3.523, 9.39], ["Si", 3.36, 5.944, 10.367], ["Mo", 1.759, 4.169, 11.36], ["Si", 0.157, 2.464, 12.142], ["F", 0.157, 1.319, 13.362]]}, "run_times": ["r²SCAN relaxation of a bulk crystal, in VASP, 2 runs (3 atoms): 66 to 120 s each on 16 vCPUs (AMD EPYC).", "r²SCAN bands of a bulk crystal, in VASP (3 atoms): 1,870 s on 32 vCPUs (AMD EPYC).", "PBEsol relaxation of a bulk crystal, in VASP, 2 runs (3 atoms): 22 to 82 s each on 16 vCPUs (AMD EPYC).", "PBEsol bands of a bulk crystal, in VASP (3 atoms): 636 s on 32 vCPUs (AMD EPYC).", "RPBE relaxation of a bulk crystal, in VASP, 2 runs (3 atoms): 21 to 88 s each on 16 vCPUs (AMD EPYC).", "RPBE bands of a bulk crystal, in VASP (3 atoms): 575 s on 32 vCPUs (AMD EPYC).", "PBEsol relaxation of a film, in VASP, 9 runs (6 to 7 atoms): 34 to 1,081 s each on 16 vCPUs (AMD EPYC, Intel Xeon).", "r²SCAN relaxation of a film, in VASP, 2 runs (6 to 7 atoms): 280 to 446 s each on 16 vCPUs (AMD EPYC).", "r²SCAN single point of a film, in VASP, 5 runs (6 to 7 atoms): 106 to 443 s each on 16 vCPUs (AMD EPYC).", "r²SCAN bands of a film, in VASP, 2 runs (6 to 7 atoms): 1,161 to 1,516 s each on 16 vCPUs (AMD EPYC, Intel Xeon).", "r²SCAN single point of a bulk crystal, in VASP (3 atoms): 421 s on 16 vCPUs (AMD EPYC).", "PBEsol bands of a film, in VASP, 2 runs (6 to 7 atoms): 736 to 835 s each on 16 vCPUs (AMD EPYC, Intel Xeon).", "PBEsol single point of a bulk crystal, in VASP (3 atoms): 301 s on 16 vCPUs (AMD EPYC).", "RPBE bands of a film, in VASP, 2 runs (6 to 7 atoms): 604 to 748 s each on 16 vCPUs (AMD EPYC, Intel Xeon).", "RPBE single point of a bulk crystal, in VASP (3 atoms): 312 s on 16 vCPUs (AMD EPYC).", "PBEsol relaxation of a film, in VASP, which ended unfinished, 2 runs (7 atoms): 908 to 1,268 s each on 16 vCPUs (AMD EPYC).", "r²SCAN relaxation of a molecule, in VASP, 2 runs (2 atoms): 22 to 31 s each on 16 vCPUs (AMD EPYC).", "r²SCAN single point of a molecule, in VASP (2 atoms): 42 s on 16 vCPUs (AMD EPYC).", "PBEsol single point of a film, in VASP (6 atoms): 51 s on 16 vCPUs (Intel Xeon).", "PBEsol relaxation of a molecule, in VASP, 2 runs (2 atoms): 6 to 47 s each on 16 vCPUs (AMD EPYC).", "PBEsol single point of a molecule, in VASP (2 atoms): 12 s on 16 vCPUs (AMD EPYC).", "RPBE single point of a film, in VASP (6 atoms): 66 s on 16 vCPUs (AMD EPYC).", "RPBE relaxation of a molecule, in VASP, 2 runs (2 atoms): 8 to 17 s each on 16 vCPUs (AMD EPYC).", "RPBE single point of a molecule, in VASP (2 atoms): 12 s on 16 vCPUs (AMD EPYC)."]}